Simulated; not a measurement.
{"formula": "InSbTe3", "space_group": "R3m", "property": "second-order optical susceptibility", "method": {"name": "r²SCAN perturbation theory to third order, for the electrons at low frequency with the ions held, on the structure from r²SCAN+rVV10", "program": "The DFT code, with our own scripts for the figures over directions", "known_error": "The error of these figures isn't known, since our tests against measurement counted no such run."}, "notes": ["The response has local fields but no excitons, and keeps r²SCAN's own gap, which is about 0.4 eV on its k-mesh, though a mesh can miss the band edges.", "The remaining notes are on the crystal's structure and ground state.", "Without spin–orbit coupling, a narrow gap in r²SCAN+rVV10 of a compound of Sb, Te, Hg or Tl can be too wide as well as too narrow.", "With spin–orbit coupling a gap in r²SCAN+rVV10 is usually too narrow, so it needn't be nearer the real one than the gap without."], "caution": "Some of these results are doubtful; see the notes after them.", "structure": {"cell": {"a": 4.277, "c": 30.417}, "sites": [["In", "3a", 0, 0, 0], ["Sb", "3a", 0, 0, 0.205], ["Te", "3a", 0, 0, 0.3826], ["Te", "3a", 0, 0, 0.604], ["Te", "3a", 0, 0, 0.8165]], "relaxed_in": "r²SCAN+rVV10", "starting_structure": "a calculated one, made by putting other elements into a structure from the Materials Project or the Crystallography Open Database and relaxing it with the learned potential PET-OMat"}, "values": {"powder_d_pm_per_V": null, "largest_d_with_pump_and_harmonic_polarised_alike_pm_per_V": null}, "ground_state": {"method": "r²SCAN+rVV10", "program": "dft", "energy_above_hull_meV_per_atom": 15, "magnetic_order": "none"}, "notes_on_the_results": {"notes": ["This run failed a check, so its figures are only in these notes, as calculated, and aren't given as values. In r²SCAN+rVV10 the gap is only 0.11 eV, under our limit of 0.3 eV, below which a response of third order may be far off.", "d = χ⁽²⁾/2 in pm/V, with x along a and z along c: d₃₃ = −432, d₃₁ = −226, d₂₂ = −96.0, and symmetry gives the rest.", "Kurtz and Perry's root mean square over orientations, as for a powder, is 334 pm/V. With the pump and its harmonic polarised alike, d reaches 440 pm/V, at θ = 30° from z and φ = −30° from x.", "The electrons' refractive index at low frequency is 5.097 for light polarised across c and 4.416 along it. Miller's ratio, the powder's d over the cube of the mean susceptibility of 22.8, is 0.028 pm/V. The run bounds its own numerical error at 1.57 pm/V in an entry of d.", "Spin–orbit coupling, which this response leaves out, closes the crystal's calculated gap, and if it closes the real one these values don't hold."]}, "run_times": {"this_property": ["r²SCAN DFPT Raman tensors and χ⁽²⁾ with their ground state (5 atoms, 64 k-points, 1,323-point k-mesh for the density and further k-points of its own for the field's response): 9.5 min on 16 vCPUs (AMD EPYC)."]}}